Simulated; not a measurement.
{"formula": "Ba3Cu2Sn4", "space_group": "C2/m", "property": "optical response and colour of a metal", "method": {"name": "r²SCAN", "program": "dft", "known_error": "In our tests on 21 metals, its reflectance near 633 nm missed the measured one by 4 percentage points in the median, but by 19 to 28 in copper, TiN and AuAl₂, and in an earlier test by 38 in VN."}, "notes": ["The spectrum is that of independent particles, without local fields or spin–orbit coupling. The free electrons' damping isn't calculated, but taken as 0.1 eV. The transitions between bands are smeared by 0.1 eV, and their lifetimes, which would smooth peaks and dips, are left out.", "A reflectance is a flat surface's at normal incidence, and the colour is that of its mirror reflection in daylight. They and ε are means over polarisations. The film is free-standing and has that mean ε, and the sunlight is AM1.5G. The sphere is far smaller than the wavelength, and a value for a range is a mean over photon energy. The dip is the lowest clear local minimum from 390 to 750 nm, and its place is only rough.", "r²SCAN puts the filled d bands of Cu too high, so any transitions from them begin too low, in a true metal by some tenths of an eV.", "The lowest plasmon is taken as the first energy at which ε₁ rises through zero with an ε₂ under 2, or under 5 if that zero is sharp. The strongest peak of energy loss can lie far higher. Over 8 eV ε₁ often grazes zero, so the plasmon can be many eV wide, and another zero could have counted. Its energy hasn't been tested against measurement."], "values": {"unscreened_plasma_energy_of_free_electrons_eV": 2.62, "least_unscreened_plasma_energy_over_polarisations_eV": 1.37, "polarisation_of_plasmon_and_onset": "in the direction in which the crystal conducts best", "lowest_plasmon_eV": 10.43, "interband_onset_eV": null, "reflectance_percent": {"450 nm": 39, "550 nm": 35, "633 nm": 44, "650 nm": 45}, "permittivity_at_633_nm": {"ε1": 1.6, "ε2": 11}, "dip_in_reflectance": {"wavelength_nm": 540, "reflectance_percent": 35}, "interband_ε2": {"0.5 eV": 31, "0.75 eV": 20, "1 eV": 13, "1.25 eV": 16, "1.5 eV": 14, "2 eV": 9.9, "3 eV": 11, "5 eV": 6.6}, "colour_CIELAB": {"L*": 67, "a*": 6, "b*": -2, "C*": 7}, "sunlight_absorbed_by_an_opaque_piece_percent": 57, "daylight_through_a_10_nm_film_percent": 43, "width_of_hyperbolic_range_eV": 0.0, "absorption_of_a_small_sphere_in_water_um2_per_um3": {"400 to 700 nm": 16, "700 to 1350 nm": 6.5}, "mean_interband_ε2_from_800_to_2500_nm": 17}, "structure": {"cell": {"a": 13.074, "b": 4.635, "c": 9.545, "beta": 95.28}, "sites": [["Ba", "2a", 0, 0, 0], ["Ba", "4i", 0.3385, 0, 0.3388], ["Cu", "4i", 0.3928, 0, 0.7155], ["Sn", "4i", 0.0603, 0, 0.3794], ["Sn", "4i", 0.2829, 0, 0.9263]], "relaxed_in": "r²SCAN", "starting_structure": "a calculated one from the Alexandria database"}, "ground_state": {"method": "r²SCAN", "program": "dft", "energy_above_hull_meV_per_atom": 40, "magnetic_order": "none"}, "notes_on_the_results": {"notes": ["The free electrons' plasma energy is 2.62 eV (3.1 along b, 3.0 at 39° from c and 1.4 at 44° from a). The plasmon is given for light polarised in the direction in which the crystal conducts best. That polarisation's ε₁ first rises through zero at 0.89 eV, but with an ε₂ of 21 that is too damped to count as a plasmon. The lowest zero that is sharp, or has little loss, is the plasmon at 10.43 eV.", "Up to 8 eV, the mean ε₂ of the transitions between bands has local peaks of 35 at 0.4 eV and 12 at 2.9 eV. For light polarised in the direction in which the crystal conducts best, the ε₂ of the transitions between bands is already over 1 at 0.3 eV, the lowest energy that is looked at, so no onset is given. A clear window, in which it stays under 1 just above the plasmon, is looked for only where the plasmon lies under 5 eV.", "At 633 nm, by axis, ε is −3.2 + 12i at 29° from c, −0.82 + 12i along b and 8.8 + 7.7i at 35° from a. Depending on the polarisation, the reflectance runs from 33 to 52%, a contrast of 19 points.", "The absorption of a small sphere of it in water has no strong, clear peak between 0.5 and 5 eV, but rises to 75 μm² per μm³ by 5 eV. The sphere's plasmon needs ε₁ near −3.5 and a small ε₂.", "From 2.91 eV to 5.08 eV, ε₁ is negative for one polarisation and positive for another, and that is the widest of several such stretches. But to count as hyperbolic it has to be larger in size than ε₂ in both, and no such range is 0.05 eV wide. Within that stretch it comes nearest at 3.80 eV, where ε is −3.3 + 7.9i at 30° from c and 4.9 + 8.1i at 35° from a."]}, "run_times": {"this_property": ["r²SCAN single point with independent-particle optics (9 atoms, 240 k-points, 156 bands, k·p interpolation between the k-points): 94 s on 16 vCPUs (Intel Xeon)."]}}